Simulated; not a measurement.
{"formula": "NiZr2Te4", "space_group": "Cm", "property": "plasma frequency and Fermi velocity", "method": {"name": "r²SCAN+rVV10", "program": "The DFT code and BoltzTraP2 26.3.1", "known_error": "In our tests on 28 metals, its plasma frequencies missed the measured ones by 13% in the median and were mostly too high, most of all in the magnets Fe and FeSn, at 1.7 and 2.6 times the measured."}, "notes": ["BoltzTraP2 interpolated the bands from 2378 irreducible k-points. The sums over the Fermi surface are at 300 K, without spin–orbit coupling. The plasma frequency is Drude's, unscreened. All electrons are taken to have one mean free path λ, which isn't calculated. Correlations that make electrons heavier are left out."], "caution": "Some of these results are doubtful; see the notes after them.", "values": {"plasma_frequency_eV": 1.25, "rms_fermi_velocity_1e5_m_per_s": 3.38, "resistivity_times_mean_free_path_1e-16_ohm_m2": 114, "lowest_plasma_frequency_eV": 1.01, "highest_plasma_frequency_eV": 1.43, "resistivity_times_mean_free_path_along_best_axis_1e-16_ohm_m2": 90.7, "resistivity_times_mean_free_path_along_worst_axis_1e-16_ohm_m2": 147}, "structure": {"cell": {"a": 14.677, "b": 4.05, "c": 6.944, "beta": 118.05}, "sites": [["Ni", "2a", 0, 0, 0], ["Zr", "2a", 0.1682, 0, 0.4902], ["Zr", "2a", 0.6539, 0, 0.9983], ["Te", "2a", 0.0279, 0, 0.6788], ["Te", "2a", 0.2977, 0, 0.2898], ["Te", "2a", 0.524, 0, 0.2121], ["Te", "2a", 0.798, 0, 0.7998]], "relaxed_in": "r²SCAN+rVV10", "starting_structure": "a calculated one, made by putting other elements into a structure from the Materials Project or the Crystallography Open Database and relaxing it with the learned potential PET-OMat"}, "ground_state": {"method": "r²SCAN+rVV10", "program": "dft", "energy_above_hull_meV_per_atom": 26, "magnetic_order": "none"}, "notes_on_the_results": {"notes": ["The plasma frequency is 1.43 eV along c, 1.27 along b and 1.01 normal to the bc plane, with a root mean square of 1.25. On their own k-mesh, these sums have 0.14 states per eV and atom at the Fermi level.", "The resistivity times λ is 90.7 × 10⁻¹⁶ Ω m² at 3° from c, 119 along b and 147 at 3° from the normal to the bc plane, with a harmonic mean of 114.", "In this method it has few carriers, whose number rests on a slight overlap of the bands, so these figures are only rough."]}, "run_times": {"this_property": ["r²SCAN+rVV10 single point with band energies, 8 runs (7 atoms, 240 k-points): from 14 s (bands at 112 k-points) to 35 s (bands at 1,189 k-points) on 16 vCPUs (AMD EPYC), summing to 3.3 min.", "BoltzTraP2, band interpolation and Boltzmann transport, 4 runs (7 atoms, 5 bands): from 2 s (112 irreducible k-points) to 23 s (2,378 irreducible k-points) on 4 vCPUs (Intel Xeon), summing to 33 s.", "Together these used 56 vCPU-minutes."]}}